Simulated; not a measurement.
{"formula": "BaIrPd2Ga4", "space_group": "R-3m", "property": "plasma frequency and Fermi velocity", "method": {"name": "r²SCAN", "program": "The DFT code and BoltzTraP2 26.3.1", "known_error": "In our tests on 28 metals, its plasma frequencies missed the measured ones by 13% in the median and were mostly too high, most of all in the magnets Fe and FeSn, at 1.7 and 2.6 times the measured."}, "notes": ["BoltzTraP2 interpolated the bands from 438 irreducible k-points. The sums over the Fermi surface are at 300 K, without spin–orbit coupling. The plasma frequency is Drude's, unscreened. All electrons are taken to have one mean free path λ, which isn't calculated. Correlations that make electrons heavier are left out."], "values": {"plasma_frequency_eV": 4.5, "rms_fermi_velocity_1e5_m_per_s": 5.7, "resistivity_times_mean_free_path_1e-16_ohm_m2": 15.4, "lowest_plasma_frequency_eV": 2.41, "highest_plasma_frequency_eV": 5.25, "resistivity_times_mean_free_path_along_best_axis_1e-16_ohm_m2": 12.0, "resistivity_times_mean_free_path_along_worst_axis_1e-16_ohm_m2": 35.5}, "structure": {"cell": {"a": 4.268, "c": 29.545}, "sites": [["Ba", "3a", 0, 0, 0], ["Ir", "3b", 0, 0, 0.5], ["Pd", "6c", 0, 0, 0.2268], ["Ga", "6c", 0, 0, 0.1364], ["Ga", "6c", 0, 0, 0.411]], "relaxed_in": "r²SCAN", "starting_structure": "a calculated one from the Alexandria database"}, "ground_state": {"method": "r²SCAN", "program": "dft", "energy_above_hull_meV_per_atom": 81, "magnetic_order": "none"}, "notes_on_the_results": {"notes": ["The plasma frequency is 5.25 eV in the ab plane and 2.41 along c, with a root mean square of 4.50. On their own k-mesh, these sums have 0.46 states per eV and atom at the Fermi level.", "The resistivity times λ is 12.0 × 10⁻¹⁶ Ω m² in the ab plane and 35.5 along c, with a harmonic mean of 15.4."]}, "run_times": {"this_property": ["r²SCAN single point with band energies (8 atoms, 392 k-points, bands at 66 k-points): 16 s on 4 vCPUs (AMD EPYC).", "r²SCAN single point with band energies, 4 runs (8 atoms, 392 k-points): from 11 s (bands at 144 k-points) to 17 s (bands at 320 k-points) on 16 vCPUs (AMD EPYC), summing to 55 s.", "BoltzTraP2, band interpolation and Boltzmann transport, 3 runs (8 atoms, 4 bands): from 6 s (66 irreducible k-points) to 8 s (438 irreducible k-points) on 4 vCPUs (AMD EPYC), summing to 20 s.", "Together these used 17 vCPU-minutes."]}}